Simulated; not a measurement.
{"formula": "CoCr3Te8", "space_group": "C2/m", "property": "magnetic ground state among collinear orders", "method": {"name": "r²SCAN+rVV10", "program": "dft", "known_error": "On metals of V to Ni other than oxides and halides in our tests, it told rightly whether a magnet has a net moment or is an antiferromagnet in 82 of 96, made strong magnets' net moments 14% too large on average, and gave moments to 13 of 22 that have no magnetic order. Its competing phases and elements may have used any of our builds. Put on one zero, their energies agreed within 0.13 meV per atom in nine of ten, but about one magnetic run in fifty ended in another state."}, "notes": ["The moments are spins alone, and a site's is that within a sphere whose radius is about 0.4 of its atom's shortest bond.", "A label such as Cr1 counts that element's sites, in the structure's order.", "The values with spin–orbit coupling rest on a further run, with no atom moved and the spins started along c. All the others leave it out.", "Plain r²SCAN's moments in the antiferromagnetic metals that we tested were about right where the measured ones are large, but 1 to 2 μB too high where those are about 2 μB or less. Plain r²SCAN also gives moments, small or large, to many metals that have no magnetic order."], "caution": "Some of these results are doubtful; see the notes after them.", "structure": {"cell": {"a": 13.297, "b": 7.678, "c": 8.915, "beta": 138.38}, "sites": [["Co", "2a", 0, 0, 0], ["Cr", "2b", 0, 0.5, 0], ["Cr", "4e", 0.25, 0.25, 0], ["Te", "4i", 0.0354, 0, 0.7513], ["Te", "4i", 0.4633, 0, 0.2583], ["Te", "8j", 0.2024, 0.2401, 0.2449]], "relaxed_in": "r²SCAN+rVV10", "starting_structure": "a calculated one, made by putting other elements into a structure from the Materials Project or the Crystallography Open Database and relaxing it with the learned potential PET-OMat"}, "values": {"magnetic_order": "antiferromagnetic", "kind_of_order_is_decided_in_this_method": true, "net_moment_μB_per_formula_unit": 0.0, "site_moments_μB": {"Co": [0.36, -0.36], "Cr1": [2.99, -2.99], "Cr2": [3.01, -3.01], "Te1": [0.13, -0.13], "Te2": [0.16, -0.16], "Te3": [0.12, -0.12]}, "with_spin_orbit": {"sizes_of_spin_moments_μB": {"Co": 0.34, "Cr": 3.01, "Te": 0.13}}, "without_it_on_the_same_k_points": {"sizes_of_spin_moments_μB": {"Co": 0.3, "Cr": 3.0, "Te": 0.14}}, "list_of_orders": [{"order": "the ground state's order (spins opposed in none of the Cr1–Cr2 pairs at 3.81 Å and all of the Cr2–Cr2 pairs at 6.00 Å)", "energy_meV_per_magnetic_atom": -3.3}, {"order": "parallel spins (0.2 μB on Co)", "energy_meV_per_magnetic_atom": 0}, {"order": "spins opposed in half of the Cr1–Cr2 pairs at 3.81 Å and none of the Cr2–Cr2 pairs at 6.00 Å (0.1 μB on Co)", "energy_meV_per_magnetic_atom": 34}, {"order": "spins opposed in all of the Cr1–Cr2 pairs at 3.81 Å and none of the Cr2–Cr2 pairs at 6.00 Å (0.1 μB on Co)", "energy_meV_per_magnetic_atom": 53}]}, "ground_state": {"method": "r²SCAN+rVV10", "program": "dft", "energy_above_hull_meV_per_atom": 47}, "notes_on_the_results": {"notes": ["By their coarse meshes of k-points, the list's energies can be several meV off.", "Spins are parallel out to 3.84 Å, and opposed in all of the Cr2–Cr2 pairs at 5.92 Å and in none of the Cr1–Cr2 pairs at 6.65 Å. The spins form alternating (001) layers, 5.9 Å apart.", "This is the lowest state found from 23 collinear starts. The list's distances and energies, per Cr, are from rougher runs with fewer k-points, on the structure relaxed from parallel spins. With the two compared states relaxed and with the full k-points, this state lies 10.2 meV per Cr below parallel spins. The list leaves out further states, from +36 up."]}}